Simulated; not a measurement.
{"property": "capture of carriers at a defect's level", "host": "α-Al₂O₃", "formula": "Al2O3", "space_group": "R-3c", "defect": "Li on a site of Al", "symbol": "Li_Al", "level": "(+1/0)", "series": ["Capture at the levels of Li_Al in α-Al₂O₃", "Capture at the (+1/0) level of Li_Al in α-Al₂O₃, alone and with a neighbouring defect", "Capture at the (+1/0) level of defects on a site of Al in α-Al₂O₃", "Capture at the (+1/0) level of Li on a cation's site, in several hosts"], "method": "Every value is calculated by DFT, and not measured, in our plane-wave PAW DFT code. Each is under its method's name: the screened hybrid HSE06; DD-r²SCAN, which is r²SCAN with a share of 1/ε∞ = 0.322 of unscreened exact exchange; the middle-range hybrid HISS; or plain r²SCAN, whose gap is too narrow. The cell has 190 sites, on r²SCAN's lattice, with one mean-value k-point and smooth cutoffs centred on 510 eV (HSE06 and HISS) and 540 eV (DD-r²SCAN and r²SCAN). Each charge's start came from a search of many sites, shapes and spins in r²SCAN and HSE06, on an earlier build. HSE06 relaxed those starts. To find two states that a downhill path joins, one charge's structure is then given the other charge and relaxed. Each method relaxed both states at those spins, and followed each along the line through the minima, with closed shells kept unpolarised. Lower electronic states were searched for at both minima's structures, and not at the other points. The points take a looser SCF tolerance than the default, which moved a test's energy by under 0.2 meV. Where the carrier leaves its orbital on the defect, the difference of the two curves is extended as a straight line. Levels have Kumagai and Oba's correction (Phys. Rev. B 89, 195205), and count from that method's own band edges. The ions beyond the cell are added, as a second vibration that a point charge displaces, to the relaxation energies, Huang–Rhys factors, light, barriers and cross-sections. Cross-sections follow Alkauskas, Yan and Van de Walle (Phys. Rev. B 90, 075202), on each method's anharmonic curves. All take HSE06's electron–phonon coupling with the bands within 26 meV of the edge, uncorrected for the cell's charge, and a point charge's Sommerfeld factor at HSE06's harmonic mean mass. That analysis is by our own code. There is no spin–orbit coupling, dispersion term, vibrational entropy or narrowing of the gap by vibrations.", "lab_check": {"result": "This kind missed most of the marks that were set before it was compared with measurements. Only its levels passed. The figures are HSE06's, mostly for Si, Ge and GaN, and no gate oxide or silicon nitride was checked.", "levels": "Passed in HSE06 and DD-r²SCAN, and missed in the other two. 55 of 57 were found, and missed by 0.13 eV on average (10% of the gap), and by up to 0.67. DD-r²SCAN's missed by 0.13, HISS's by 0.18 and r²SCAN's by 0.28. Differences within a host missed by 0.14 eV, which is 90% of their mean size, though those over 0.2 eV had the right sign in 93% of pairs. The only three in oxides (Ga₂O₃ and ZnO) were all about 0.4 eV too shallow (34 to 71% of their depth). HSE06's gaps of GaN and AlN are 8% too narrow, and the other hybrids' 5 to 16% too wide. Oxides' gaps may be further off.", "relaxation_energies": "Missed. 20 were too large by 0.17 eV on average (53% of the measured mean), as an offset and not a factor, and the other hybrids' were larger still. In GaN about 0.07 eV of that comes from how the measured ones are defined. Changes within a host were good to 28%, and those over 0.1 eV had the right sign in 96% of pairs. Ten phonon energies were 37% too low, largely as they leave out the ions beyond the cell.", "light": "Missed. All 16 energies were too low, by 0.45 eV on average (17%; DD-r²SCAN's missed by 12% and HISS's by 11%) and by up to 1.3 in ZnO, though changes over 0.2 eV within a host all had the right sign. Ten widths in GaN were within 11% on average, but their order was unreliable.", "cross_sections": "Missed badly. 30 of 44 got a value. The 16 that release under three times their relaxation energy were off by a median factor of 10, and by up to 10⁵. The other 14 were off by a median factor of about 6,000, and by up to 10¹⁰ or more, nearly all too low, as were all 7 at attractive centres.", "barriers": "Missed. The cross-sections' own had a value for only 11, which missed by 0.02 eV on average, or as much as their size. Of the 16 classical barriers on the curves, 8 were under 0.1 eV, and the rest were 0.12 to 2.3 eV. So a high barrier or a small cross-section here doesn't show that the real capture is slow."}, "known_error": "A random sample, of 69 levels of 25 defects, was repeated in HSE06 in a cell about twice as large, at one k-point. In gaps over 2 eV the levels moved by 0.3% of the gap on average, the relaxation energies by 1.5% of their mean and the barriers by 5% of theirs. In narrower gaps those were 1.3%, 7% and 27%, the last mostly in a few cases. Cross-sections typically moved under twofold, but at worst by over 10⁵ (in Ge). By the later, fuller set of those repeats, about one in nine distances between the minima, and one in seven Huang–Rhys factors, moved by 10% or more. Searching 26 crossings in all coordinates changed their barriers by about 20% of their mean, and lowered 5 by over 0.1 eV. In a small cell, VASP's HSE06 repeated 172 sums of the two relaxation energies to 0.3% of their mean in the wider gaps, and to 0.5% in the narrower. In one more it ended in another electronic state, and was 55% higher. A barrier that rests on an extended curve is rough. Searching 61 defects again, with three times the random moves, found a lower state at 7 of their 183 stable charges (4%).", "definitions": "Q is the mass-weighted distance along the straight line from the higher charge's minimum (x = 0) to the lower's (x = 1). A charge's relaxation energy is its energy at the other's structure above its own minimum. Its phonon energy is from the cell's curvature along Q about that minimum, and its Huang–Rhys factor counts the phonons in its relaxation. A barrier on the curves is the least classical energy at which the two states meet, with the carrier at its band's edge. Tunnelling or a crossing off the line can make a real activation energy far lower, and a repulsive centre's field adds to it. Marcus's is (released − λ)²/4λ, for the mean relaxation energy λ, where the two are within twofold. A capture is inverted if it releases more than the final charge's relaxation energy. Light's energies are vertical ones, between the level and that band's edge. They're given where they lie in the gap and both charges keep the carrier on the defect, and don't show that it glows. A width is at half height, for a Gaussian. It takes one vibration along the line for all those in the cell, and so is narrower than they would give wherever soft and stiff ones both take part. A cross-section is for direct capture by many phonons alone, into one final structure, and is the coefficient over √(3kT/m), with the density-of-states mass. It leaves out capture through excited or hydrogen-like states, other vibrations, Auger capture and light, so a real one can be far larger. The carrier is taken to be in its band, though many oxides trap holes by themselves. A host's atom between the sites, with an empty site beside it, has sometimes just swung aside by about 1 Å, with its bonds whole. A small v is a vacancy.", "notes_with_values_in_HSE06_unless_they_name_another_method": ["Some of these results are doubtful; see the notes after them."], "band_gap_eV": {"HSE06": 8.11, "DD-r²SCAN": 10.15, "HISS": 9.45, "r²SCAN": 7.15}, "level_above_valence_band_eV": {"HSE06": 0.81, "DD-r²SCAN": 1.85, "HISS": 1.29, "r²SCAN": 0.19}, "distance_between_the_minima_u½Å": {"HSE06": 1.61, "DD-r²SCAN": 1.65, "HISS": 1.65, "r²SCAN": 1.36}, "longest_move_of_an_atom_Å": {"HSE06": 0.16, "DD-r²SCAN": 0.16, "HISS": 0.16, "r²SCAN": 0.14}, "part_of_each_relaxation_energy_from_ions_beyond_the_cell_eV": 0.39, "states": [{"charge": 1, "net_spin_μB": 1, "structure_in_HSE06": "One Li lies 0.41 Å from a 6-fold site of Al, with 5 O at 1.79 to 2.12 Å. Of the host's other atoms, these have drawn together: O–O from 2.73 to 1.48 Å. Of the host's other atoms, these have drawn apart: O–Al from 1.97 to 2.92 Å.", "relaxation_is_a_rough_one_from_an_extended_curve_in": "HSE06 and r²SCAN", "relaxation_energy_eV": {"HSE06": 1.22, "DD-r²SCAN": 1.56, "HISS": 1.53, "r²SCAN": 0.8}, "phonon_energy_meV": {"HSE06": 56, "DD-r²SCAN": 61, "HISS": 61, "r²SCAN": 46}, "Huang_Rhys_factor": {"HSE06": 18.0, "DD-r²SCAN": 23.0, "HISS": 22.0, "r²SCAN": 12.0}}, {"charge": 0, "net_spin_μB": 0, "structure_in_HSE06": "One Li lies 0.32 Å from a 6-fold site of Al, with 5 O at 1.81 to 2.09 Å. Of the host's other atoms, these have drawn together: O–O from 2.73 to 1.48 Å. Of the host's other atoms, these have drawn apart: O–Al from 1.97 to 2.91 Å.", "relaxation_energy_eV": {"HSE06": 1.58, "DD-r²SCAN": 1.73, "HISS": 1.73, "r²SCAN": 1.26}, "phonon_energy_meV": {"HSE06": 62, "DD-r²SCAN": 66, "HISS": 66, "r²SCAN": 63}, "Huang_Rhys_factor": {"HSE06": 23.0, "DD-r²SCAN": 24.0, "HISS": 24.0, "r²SCAN": 17.0}}], "electron_capture": {"reaction": "Li_Al(+1) + e⁻ → Li_Al(0)", "centre": "attractive", "energy_released_eV": {"HSE06": 7.3, "DD-r²SCAN": 8.3, "HISS": 8.15, "r²SCAN": 6.96}, "barrier_rests_on_an_extended_curve_in": "r²SCAN", "barrier_on_the_curves_eV": {"HSE06": "over 2.5", "DD-r²SCAN": "over 2.5", "HISS": "over 2.5", "r²SCAN": "over 2.5"}, "Marcus's_barrier_eV": {"HSE06": "over 2.5", "DD-r²SCAN": "over 2.5", "HISS": "over 2.5", "r²SCAN": "over 2.5"}, "emitted_light_eV": {"HSE06": 5.72, "DD-r²SCAN": 6.57, "HISS": 6.42, "r²SCAN": 5.7}, "its_width_at_0_K_eV": {"HSE06": 0.82, "DD-r²SCAN": 0.84, "HISS": 0.84, "r²SCAN": 0.8}, "absorbed_light_that_frees_the_carrier_eV": {"DD-r²SCAN": 9.86}, "doubts_on_the_cross_section": "In HSE06 the capture releases over three times its relaxation energy, where one vibration gives far too little, and other routes usually take over. An attractive centre often captures much faster through its hydrogen-like states.", "direct_multiphonon_cross_section_at_300_K_cm²": {"HSE06": "under 1e-24", "DD-r²SCAN": "under 1e-24", "HISS": "under 1e-24", "r²SCAN": "under 1e-24"}, "in_HSE06": {"coupling_eV_per_u½Å": 0.0081, "coupling_taken_at": "Li_Al(+1)", "Sommerfeld_factor_at_300_K": 10.0}}, "hole_capture": {"reaction": "Li_Al(0) + h⁺ → Li_Al(+1)", "centre": "neutral", "energy_released_eV": {"HSE06": 0.81, "DD-r²SCAN": 1.85, "HISS": 1.29, "r²SCAN": 0.19}, "barrier_rests_on_an_extended_curve_in": "HSE06, DD-r²SCAN and r²SCAN", "barrier_on_the_curves_eV": {"HSE06": 0.04, "DD-r²SCAN": 0.02, "HISS": 0.01}, "Marcus's_barrier_eV": {"HSE06": 0.06, "DD-r²SCAN": 0.01, "HISS": 0.02, "r²SCAN": 0.17}, "emitted_light_eV": {"DD-r²SCAN": 0.29}, "absorbed_light_that_frees_the_carrier_eV": {"HSE06": 2.39, "DD-r²SCAN": 3.58, "HISS": 3.03, "r²SCAN": 1.45}, "direct_multiphonon_cross_section_at_300_K_cm²": {"HSE06": 1.1e-15, "DD-r²SCAN": 2.3e-15, "HISS": 2.3e-15, "r²SCAN": 6.4e-17}, "its_range_among_the_hybrids_in_decades": 0.3, "in_HSE06": {"coupling_eV_per_u½Å": 0.022, "coupling_taken_at": "Li_Al(+1)", "Sommerfeld_factor_at_300_K": 1.0, "coefficient_at_300_K_cm³_per_s": 8.5e-09, "cross_section_cm²": {"150 K": 1.5e-15, "450 K": 9e-16}, "its_activation_energy_near_300_K_eV": -0.01}}, "agreement_between_methods": {"the_level_lies": {"in the gap's lower half": "HSE06, DD-r²SCAN, HISS and r²SCAN"}, "the_lower_barrier_on_the_curves_is": {"the hole's": "HSE06, DD-r²SCAN, HISS and r²SCAN"}, "the_electron's_capture_is": {"inverted": "HSE06, DD-r²SCAN, HISS and r²SCAN"}, "the_hole's_capture_is": {"not inverted": "HSE06, HISS and r²SCAN", "inverted": "DD-r²SCAN"}, "range_of_λ_among_the_hybrids_as_percent_of_its_mean": 16}, "atoms_in_HSE06": {"orbital_that_takes_the_carrier": "By Löwdin's projections at x = 0.5 and one k-point, which can make like atoms differ, it has 59% on O6 (mostly p) and 18% on O8 (mostly p), and 5% on the half of the atoms that is furthest from the defect.", "bonds_and_near_distances_that_change_most_Å_from_+1_to_0": ["O6–Li1 2.632 → 2.362", "O6–O8 2.36 → 2.62", "O6–Al1 1.956 → 1.841", "O7–Al2 1.924 → 2.038", "O6–Al2 1.898 → 1.785", "O8–Al4 2.056 → 1.951", "Al3–O9 1.851 → 1.938"], "columns": "atom | place at x = 0, in Å from the defect's middle | move to x = 1, in Å | moments at x = 0 and 1, in μB | Bader charges likewise", "nearest_atoms": ["Li1 | 0.00 0.00 0.00 | -0.08 -0.02 -0.08 | 0.00 0.00 | 0.88 0.88", "O1 | 1.60 -0.40 0.69 | -0.02 0.00 0.00 | 0.00 0.00 | -1.71 -1.71", "O2 | -1.00 1.35 0.62 | 0.02 0.01 0.02 | 0.01 0.00 | -1.71 -1.71", "O3 | -0.70 -1.73 -0.05 | 0.04 -0.07 0.04 | 0.01 0.00 | -0.86 -0.87", "O4 | 0.44 0.99 -1.64 | 0.06 0.04 0.01 | 0.03 0.00 | -1.69 -1.71", "O5 | 0.22 -1.73 -1.21 | 0.03 -0.04 0.03 | 0.00 0.00 | -0.92 -0.93", "O6 | -1.89 -0.27 -1.81 | 0.11 0.04 0.11 | 0.65 0.00 | -1.13 -1.71", "Al1 | -0.29 -0.14 -2.93 | -0.05 0.00 0.09 | 0.01 0.00 | 2.58 2.58", "Al2 | -2.62 -1.67 -0.77 | 0.06 0.10 -0.07 | 0.01 0.00 | 2.59 2.59", "Al3 | -2.70 1.27 -2.46 | 0.05 -0.11 0.03 | 0.01 0.00 | 2.59 2.59", "O7 | -3.25 -2.85 0.62 | 0.00 0.01 -0.01 | 0.00 0.00 | -1.72 -1.72", "O8 | -3.33 -0.15 -3.69 | -0.06 0.03 -0.09 | 0.20 0.00 | -1.56 -1.73", "O9 | -3.36 2.42 -3.74 | 0.00 -0.02 0.01 | 0.00 0.00 | -1.73 -1.73", "Al4 | -2.59 1.15 -5.10 | -0.03 -0.02 0.03 | 0.00 0.00 | 2.59 2.59"]}, "curves_in_HSE06": {"columns": "x | Q in u½Å | the cell's energy in eV above its own minimum, of Li_Al(+1) | of Li_Al(0). Brackets mark a point that the curve leaves out, as one charge's electrons are changing their state there or before it, and a dash one that wasn't obtained.", "points": ["-1.57 | -2.53 | 2.610 | 7.823", "-1.16 | -1.88 | 1.407 | 5.524", "-0.77 | -1.24 | 0.607 | 3.697", "-0.39 | -0.62 | 0.149 | 2.268", "0.00 | 0.00 | 0.000 | 1.183", "0.25 | 0.40 | 0.060 | 0.668", "0.50 | 0.81 | 0.229 | 0.298", "0.75 | 1.21 | 0.481 | 0.075", "1.00 | 1.61 | (0.705) | 0.000", "1.34 | 2.17 | (0.910) | 0.142", "1.70 | 2.75 | – | 0.604", "2.07 | 3.34 | – | 1.405", "2.44 | 3.95 | – | 2.606"]}, "host_crystal": {"primitive_cell_Å": ["-4.7596 0.0000 0.0000", "2.3798 -4.1219 0.0000", "-2.3798 1.3740 4.3321"], "supercell_matrix": [[-2, -3, -1], [0, 2, -1], [3, 0, -1]], "nearest_image_Å": 12.7, "means_over_directions_in_r²SCAN": {"optical_permittivity": 3.1, "static_permittivity": 10.1, "mean_longitudinal_optical_phonon_meV": 108}, "masses_of_one_band_and_valley_in_HSE06": {"electron": {"density_of_states": 0.38, "harmonic_mean": 0.38}, "hole": {"density_of_states": 2.1, "harmonic_mean": 0.9}}}, "notes_on_the_results": {"notes_with_values_in_HSE06_unless_they_name_another_method": ["In r²SCAN the search's lowest Li_Al(+1) had a net spin of 3 μB, but that method's values here are at HSE06's spin.", "In r²SCAN the search's lowest Li_Al(0) had a net spin of 2 μB, but that method's values here are at HSE06's spin."]}, "run_times": ["HSE06 relaxation and search for lower electronic states in our DFT code, 3 runs (190 atoms): 19 to 23 s each on one H100.", "HSE06 in our DFT code: both charges' relaxations, the points of both curves, and the searches for lower electronic states (190 atoms): 143 s on one H100.", "HSE06 relaxation of the perfect supercell, and band edges in the primitive cell, in our DFT code (190 atoms): 22 s on one H200.", "HSE06 electron–phonon couplings with the band edges in our DFT code (190 atoms): 116 s on one H100.", "DD-r²SCAN in our DFT code: both charges' relaxations, the points of both curves, and the searches for lower electronic states (190 atoms): 205 s on one H100.", "DD-r²SCAN relaxation of the perfect supercell, and band edges in the primitive cell, in our DFT code (190 atoms): 14 s on one H200.", "HISS in our DFT code: both charges' relaxations, the points of both curves, and the searches for lower electronic states (190 atoms): 191 s on one H100.", "HISS relaxation of the perfect supercell, and band edges in the primitive cell, in our DFT code (190 atoms): 28 s on one H200.", "r²SCAN in our DFT code: both charges' relaxations, the points of both curves, and the searches for lower electronic states (190 atoms): 656 s on 32 vCPUs (AMD EPYC 9755).", "r²SCAN relaxation of the perfect supercell, and band edges in the primitive cell, in our DFT code (190 atoms): 12 s on 32 vCPUs (AMD EPYC)."]}